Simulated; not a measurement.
{"formula": "RbKZn2As2", "space_group": "P-3m1", "property": "band gap", "method": {"name": "HSE06, without phonons or spin–orbit coupling, but for the values that name the coupling", "program": "dft", "known_error": "In our tests on 150 semiconductors to which it gave 1 to 4 eV, HSE06 missed the measured gap by 0.3 eV on average, and was up to about 1 eV too narrow in ionic ones."}, "notes": ["In our tests on 16 gaps under 4 eV, HSE06 with the coupling was 0.2 eV narrower than measured on average, and it can be 1 eV narrower in an ionic crystal."], "values": {"band_gap_eV": 1.16, "gap_type": "direct", "valence_top_at": "Γ", "conduction_bottom_at": "Γ", "least_direct_gap_eV": 1.16, "band_gap_with_spin_orbit_eV": 1.08}, "structure": {"cell": {"a": 4.207, "c": 10.465}, "sites": [["Rb", "1a", 0, 0, 0], ["K", "1b", 0, 0, 0.5], ["Zn", "2d", "1/3", "2/3", 0.2596], ["As", "2d", "1/3", "2/3", 0.7414]], "relaxed_in": "r²SCAN+rVV10", "starting_structure": "a calculated one from the Open Quantum Materials Database"}, "ground_state": {"method": "r²SCAN+rVV10", "program": "dft", "energy_above_hull_meV_per_atom": 0, "band_gap_eV": 0.8, "magnetic_order": "none"}, "notes_on_the_results": {"notes": ["The gap with spin–orbit coupling is HSE06's, less the 0.08 eV that the coupling takes from the gap in r²SCAN on this structure."]}, "run_times": {"this_property": ["HSE06 single point with band energies (6 atoms, 144 k-points, bands at 1 k-point): 14 s on 16 vCPUs (Intel Xeon).", "r²SCAN single point, 2 runs (6 atoms): 5 s (72 k-points) and 8 s (243 k-points) on 4 vCPUs.", "r²SCAN single point with band energies, 2 runs (6 atoms, 144 k-points): 10 s (bands at 122 k-points) and 11 s (bands at 4 k-points) on 4 vCPUs.", "r²SCAN+SOC single point with band energies (6 atoms, 144 k-points, with a search for the band edges over many further k-points): 8 s on 16 vCPUs (AMD EPYC).", "Together these used 8.1 vCPU-minutes.", "Of these, the runs added for a study of the band edges with spin–orbit coupling (methods run: r²SCAN, r²SCAN+SOC) used 4.4 vCPU-minutes.", "A calculation may also rest on runs that weren't added for it."]}}